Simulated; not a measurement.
{"formula": "PtTeSe4", "space_group": "C2/m", "property": "point defect", "of": {"defect": "interstitial Te"}, "method": {"name": "r²SCAN+rVV10 supercell at one k-point, searched from several starting structures in PBEsol, corrected for its size, and set against HSE06's band edges", "program": "VASP 6.6.1, with our DFT code for the band edges and the permittivity, and pydefect 0.10.1 for the correction"}, "notes": ["Charges from +4 to +2 were calculated, in a supercell of 48 atoms whose images lie 10.1 Å apart. There, at one mean-value k-point, away from Γ, VASP relaxed twelve defect structures with PBEsol, and then, with r²SCAN+rVV10, the best at each charge that the defect held. A relaxation stops, often at its first step in the second functional, once it is predicted to gain under 4 meV more in the first or 8 meV in the second, and that gain is counted. One that runs out of steps may have up to 50 meV left. The size correction (after Kumagai and Oba) uses a static permittivity of 13 to 63 by axis, from our DFT code's perturbation theory with r²SCAN. That functional gives this crystal a direct gap of only 0.40 eV, so the permittivity is a rough one, from a coarse k-mesh that avoids the points of high symmetry.", "Only its likeliest places were calculated, so a lower one may have been missed. Only the nearest neighbours are listed, so longer bonds may be left out.", "The remaining notes are on the crystal's structure and ground state.", "Without spin–orbit coupling, a narrow gap in r²SCAN+rVV10 of a compound of Sb, Te, Hg or Tl can be too wide as well as too narrow."], "caution": "Some of these results are doubtful; see the notes after them.", "structure": {"cell": {"a": 12.075, "b": 3.797, "c": 6.588, "beta": 101.02}, "sites": [["Pt", "2a", 0, 0, 0], ["Te", "2d", 0, 0.5, 0.5], ["Se", "4i", 0.1329, 0, 0.3474], ["Se", "4i", 0.3791, 0, 0.0923]], "relaxed_in": "r²SCAN+rVV10", "starting_structure": "a calculated one from the Open Quantum Materials Database"}, "values": {"host_band_gap_eV": 0.43, "stable_charges": [2, 1, 0], "further_charges_may_be_stable": true, "transition_levels": [{"charges": "+2/+1", "above_valence_band_eV": 0.4, "below_conduction_band_eV": 0.02, "kind": "shallow donor"}, {"charges": "+1/0", "above_valence_band_eV": 0.42, "below_conduction_band_eV": 0.01, "kind": "shallow donor"}], "formation_energy_with_fermi_level_at_valence_band_top_eV": {"+4": 1.43, "+2": 1.35, "+1": 1.75, "0": 2.17}, "formation_energy_with_fermi_level_in_mid_gap_eV": 1.77, "growth_for_these_energies": {"favours_the_defect": "most", "chemical_potentials_from_elements_at_0_K_eV": {"Te": -0.03}, "in_equilibrium_with": ["the phases into which the crystal would decompose, in its place", "solid TeSe₂ from the Materials Project", "solid Te₂Se from our own calculations"]}, "opposite_growth": {"chemical_potentials_from_elements_at_0_K_eV": {"Te": -0.04}, "in_equilibrium_with": ["the phases into which the crystal would decompose, in its place", "elemental Se", "solid TeSe₂ from the Materials Project"], "adds_to_formation_energy_eV": 0.02}}, "ground_state": {"method": "r²SCAN+rVV10", "program": "our DFT code", "energy_above_hull_meV_per_atom": 63, "magnetic_order": "none"}, "notes_on_the_results": {"notes": ["Aligned by the mean electrostatic potential, HSE06's valence-band top lies 0.12 eV below r²SCAN+rVV10's, and its conduction-band bottom 0.20 eV above r²SCAN+rVV10's, whose gap is 0.11 eV with the supercell's settings. These values leave out spin–orbit coupling, which widens the ground state's gap by 0.02 eV. Unless it is said below, a deep level stays put while those edges move, so its depth changes by that edge's shift.", "The level (+2/+1) is shallow: no supercell had that charge, and a hydrogen-like model with a calculated band mass of 0.32 free-electron masses binds it by roughly 0.022 eV. The level (+1/0) is shallow: no supercell had that charge, and a hydrogen-like model with a calculated band mass of 0.32 free-electron masses binds it by under 0.01 eV.", "At a charge of +2, it has 6 Se at 2.66 to 2.90 Å.", "These energies put the crystal 63 meV per atom above its competing phases of other formulas, so it is taken as level with them, which narrows the chemical potentials' range or fixes them. From its element at 0 K, whatever else that would form, it costs 0.02 eV less.", "At a charge of +4 and +2 at least one starting structure didn't settle, or rearranged the whole cell, and is left out. This method can miss carriers that trap themselves on low-spin Co in its oxides, so it may miss one on Pt here, and a shallow level may in truth be deep. No run was made at a charge of +1 and 0, so a deeper state there isn't ruled out. No run was made at a negative charge, since the search stops where PBEsol shows no level of the defect's own for more electrons, so such a state isn't ruled out. Not every starting structure settled in the search for a distortion that traps an electron at a charge of +4, so a lower state at a charge of +3 may have been missed.", "No growth is in equilibrium with so unstable a crystal. Its own atoms' chemical potentials are on average 0.06 eV higher than those that are used, and one element's may be many times that, which would shift the formation energies, but not the levels.", "The remaining notes are on the crystal's structure and ground state.", "The crystal's relaxation began in space group P-1 with 6 atoms in the primitive cell, and ended within 0.03 Å of the higher symmetry of space group C2/m."], "on_the_method": {"known_error": "This sort of defect wasn't checked systematically, but donors' levels deeper than 0.1 eV were 0.4 eV from measured ones on average, and anion vacancies' 0.6 eV; formation energies were 0.5 eV off for Schottky and Frenkel pairs, nearly all in halides, and a like calculation of neutral oxygen vacancies was 0.8 eV off."}}, "run_times": {"this_property": ["Our DFT code, r²SCAN single point, 2 runs (6 atoms): 6 s (72 k-points) and 15 s (288 k-points) on 4 vCPUs (AMD EPYC).", "Our DFT code, r²SCAN single point with band energies (6 atoms, 160 k-points, bands at 390 k-points): 10 s on 16 vCPUs (AMD EPYC).", "Our DFT code, r²SCAN single point with band energies, 2 runs (6 atoms, 160 k-points): 14 s (bands at 91 k-points) and 14 s (bands at 90 k-points) on 4 vCPUs (AMD EPYC).", "Our DFT code, HSE06 single point with band energies, 3 runs (6 atoms, 112 k-points): from 3.0 min (bands at 9 k-points) to 4.0 min (bands at 14 k-points) on 16 vCPUs (AMD EPYC), summing to 10 min.", "Our DFT code, HSE06 single point (6 atoms, 112 k-points): 87 s on 16 vCPUs (AMD EPYC).", "Our DFT code, r²SCAN single point with band energies (6 atoms, 128 k-points, bands at 4 k-points): 10 s on 4 vCPUs (AMD EPYC).", "Our DFT code, r²SCAN DFPT permittivity and Born charges with their ground state (6 atoms, 72 k-points): 91 s on 16 vCPUs (AMD EPYC).", "Our DFT code, r²SCAN DFPT Γ-point phonons with their ground state (6 atoms, 72 k-points): 4.5 min on 16 vCPUs (AMD EPYC).", "pydefect, finite-size charge corrections, 14 runs: 2 to 4 s each on 4 vCPUs (Intel Xeon), summing to 36 s.", "Its runs, timed or not, include those on the perfect crystal, and any on an element, but not those behind its hull of competing phases."]}}